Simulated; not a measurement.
{"material": "amorphous SiO₂/largely crystalline HfO₂ with an oxide layer of Pa, at 3.6×10¹⁴ cations/cm²", "family": "thinner and thicker dipole layers between amorphous silica and largely crystalline hafnia", "design": {"dopant": "Pa", "codopant": null, "share": 50, "cations": 4}, "added_cations_1e14_per_cm2": {"Pa": 3.63}, "method": "Learned potentials made this structure. NEP89 quenched the two films, and PET-MAD relaxed them, and then, with every mass set to 25 u, melted the middle of the stack at 5000 K, held it at 3200 K for 4.5 ps, cooled it to 1400 K in 9 ps and then to 100 K, and relaxed it. r²SCAN at 500 eV (PAW, Γ point, dipole correction) then relaxed it for up to 12 steps, towards 0.12 eV/Å. Atoms tagged 0 stayed where the potentials put them, and those tagged 2 moved as one body. The undoped stacks' and crystalline oxides' values were calculated beforehand in the DFT code, with the same PAW files. A threshold shift is the vacuum step of a blank, which is the same stack with a layer of HfO₂, less this stack's. The blank's layer has as many cations as this one. What HSE06 adds to the blank is taken from a blank with eight. No cell was tested for whether bonds still join the silica to the hafnia.", "check_against_measurements": "At this dose the method failed its check. With La, Al and Y, mean shifts from the blank were 0.165 V off, where predicting no shift gives 0.166, though the three came out in the measured order. From the stack with no layer, which wasn't the check's zero, they were 0.05 V off. The measured values were interpolated or scaled from other doses, and the other elements and quantities are unchecked at this one. No measured shift was compared for Pa.", "limits": "There is no silicon channel, gate metal or fixed charge, and the layer was put at the interface by hand. The potentials have no explicit long-range electrostatics. PET-MAD's energies favour large dipoles more than r²SCAN's do, so it probably exaggerates differences between layers. The slab's free faces can set its gap. The melt's height is fixed by an assumed volume for each oxide, which the added thickness mostly repeats.", "note": "This is one small glass. Its step scatters from glass to glass by 0.6 to 1.2 V, depending on the layer, so only the mean of many is a prediction. A state's shares are as the DFT code divides it among the atoms, and another division would give other shares.", "zero_of_the_shifts": "The blank only adds HfO₂ to HfO₂, which should shift nothing, yet its vacuum step lies 0.21 ± 0.05 V from that of the stack with no layer, for an unknown cause. So the zero of these shifts is unsure by about that much, and those from the blank were mostly more negative than the measured ones.", "threshold_shift_of_all_cells_V": {"mean": -0.233, "standard_error": 0.067, "cells": 126, "mean_from_the_stack_with_no_layer": -0.027}, "r2SCAN": {"vacuum_step_hafnia_less_silica_eV": -0.275, "slab_gap_eV": 2.1, "highest_filled_state_shares": {"Si": 0.0, "O": 0.96, "Hf": 0.04, "Pa": 0.0}, "lowest_empty_state_shares": {"Si": 0.0, "O": 0.1, "Hf": 0.01, "Pa": 0.88}, "threshold_shift_V": -1.381, "largest_force_left_eV_per_angstrom": 0.08, "dopants": {"Pa": {"effective_coordination_number": 5.41, "oxygen_bond_angstrom": 2.182, "share_of_its_oxygens_on_Si": 0.05, "share_of_its_oxygens_on_Hf": 0.89}}, "Si_O_Si_bridges": 47, "oxygens_on_one_Si": 3, "O_O_bonds": 0}, "structure_from_the_learned_potentials": {"cell_angstrom": [10.5, 10.5, 28.0], "elements": "Si O O Si O O Si O O O O O O O O O O O Si Si O Si O O O O Si Si O O Si O O Si Si O Si O Si Si O O O O Si Si O O O O O O O Si Si O O O Si Si Si O O Si O O O Si O O O Si O O O O Hf O O O O Hf O O O O Hf O O O O O O Hf O Hf O O Hf O O O O Hf Hf Hf Hf Hf O Hf Hf Hf Hf O Hf Hf Hf O Hf O O O O Hf O Hf O O O O O O O O O O Hf O O Hf O Hf O O O Pa O O O O Pa Pa O O O Pa O O", "tags": "00100110100011011001000010011011101100100111100001101101110010010111010111121121111211222212122221221222112121112122112211122111221212221122211211111111111111", "positions_angstrom": [[9.808, 4.388, 5.981], [6.827, 3.411, 7.775], [9.914, 6.547, 12.04], [0.954, 9.727, 6.428], [6.502, 7.398, 5.432], [4.904, 6.67, 9.838], [3.002, 4.498, 9.129], [2.878, 5.903, 8.337], [8.715, 7.474, 9.764], [0.759, 0.532, 5.443], [5.803, 4.938, 5.984], [9.678, 7.114, 7.436], [1.462, 6.848, 14.869], [4.166, 1.245, 11.509], [9.866, 4.404, 7.596], [3.107, 8.387, 9.199], [9.297, 1.495, 11.829], [4.779, 7.23, 7.269], [6.358, 0.833, 6.416], [8.5, 0.266, 11.065], [8.28, 4.0, 5.587], [10.03, 7.358, 5.873], [0.396, 3.266, 5.488], [7.738, 0.859, 7.315], [6.201, 4.294, 10.351], [0.888, 8.255, 5.747], [6.811, 3.658, 6.178], [10.108, 6.964, 10.489], [2.386, 9.907, 11.235], [4.859, 0.7, 7.132], [0.103, 4.22, 9.001], [3.161, 7.332, 11.632], [6.228, 2.648, 12.281], [3.263, 0.778, 7.567], [5.826, 3.406, 9.059], [3.236, 4.834, 10.72], [3.914, 7.117, 8.612], [10.159, 9.804, 7.45], [5.736, 1.488, 11.175], [6.037, 6.415, 6.628], [4.265, 3.652, 8.594], [10.352, 3.856, 12.498], [5.882, 1.893, 9.629], [1.638, 3.716, 8.859], [4.164, 6.104, 11.183], [0.844, 1.93, 6.293], [7.196, 6.24, 7.786], [6.655, 10.052, 5.435], [10.175, 5.834, 5.306], [1.468, 1.893, 11.29], [0.123, 5.646, 9.732], [2.39, 1.992, 6.856], [0.798, 8.048, 10.442], [2.722, 0.927, 10.778], [7.415, 8.677, 5.83], [8.928, 9.466, 11.911], [9.936, 3.14, 10.001], [3.026, 0.966, 9.179], [9.21, 0.554, 7.962], [8.287, 7.394, 8.204], [10.461, 2.589, 11.439], [6.299, 2.237, 5.572], [8.869, 8.301, 5.185], [2.355, 8.405, 10.661], [10.222, 1.77, 7.493], [7.974, 4.856, 11.996], [6.876, 0.341, 11.305], [6.418, 4.369, 12.043], [7.6, 8.695, 7.472], [8.965, 0.312, 9.531], [2.43, 9.941, 7.096], [9.376, 5.183, 12.746], [10.164, 2.544, 18.436], [7.391, 5.918, 16.617], [5.085, 3.125, 18.026], [6.276, 8.881, 22.804], [8.007, 6.131, 18.573], [3.746, 4.802, 16.515], [2.778, 8.884, 22.806], [2.117, 2.648, 17.861], [8.959, 1.703, 14.622], [6.773, 6.132, 14.823], [1.346, 6.136, 17.271], [4.523, 6.478, 20.801], [4.185, 7.069, 17.916], [9.089, 5.621, 14.301], [4.521, 2.48, 22.377], [9.775, 6.442, 22.762], [1.025, 9.203, 20.992], [2.775, 3.629, 22.815], [9.69, 5.137, 19.135], [6.272, 1.187, 22.748], [7.533, 2.939, 16.415], [2.775, 10.318, 21.272], [1.017, 1.232, 20.792], [6.277, 10.318, 21.275], [4.521, 1.228, 20.792], [7.22, 7.982, 14.13], [9.776, 10.322, 21.278], [9.776, 8.886, 22.81], [0.528, 0.702, 16.598], [4.526, 9.201, 20.986], [8.025, 1.231, 20.796], [4.527, 7.734, 22.382], [0.981, 1.012, 18.61], [6.195, 1.572, 17.478], [1.022, 2.48, 22.382], [3.023, 6.756, 16.101], [6.27, 3.629, 22.805], [0.866, 4.396, 18.305], [9.48, 2.394, 16.503], [10.315, 6.468, 15.894], [8.028, 7.734, 22.383], [2.905, 8.808, 16.503], [6.273, 5.069, 21.281], [2.774, 5.07, 21.288], [4.505, 5.124, 18.494], [6.548, 4.298, 13.92], [1.026, 7.736, 22.387], [9.773, 1.19, 22.753], [5.392, 1.953, 15.579], [2.585, 1.982, 14.993], [4.167, 0.752, 17.288], [9.775, 5.072, 21.289], [8.028, 6.48, 20.8], [6.994, 2.308, 14.466], [9.918, 10.241, 19.116], [9.301, 7.477, 17.649], [8.026, 3.954, 20.995], [8.029, 9.203, 20.99], [3.85, 9.828, 14.096], [2.775, 6.441, 22.758], [0.595, 10.276, 13.732], [2.771, 1.187, 22.743], [1.024, 3.956, 21.0], [6.278, 6.438, 22.753], [3.604, 2.74, 16.516], [6.9, 7.87, 18.769], [4.52, 3.951, 20.99], [8.023, 2.483, 22.382], [9.772, 3.631, 22.814], [5.608, 9.115, 14.71], [9.702, 8.452, 15.338], [1.021, 6.483, 20.804], [4.928, 7.071, 15.07], [9.028, 9.811, 14.018], [2.701, 4.864, 19.202], [6.221, 0.017, 18.974], [6.367, 5.125, 19.18], [10.311, 4.275, 16.446], [2.131, 10.467, 15.098], [4.333, 9.301, 18.175], [8.142, 0.66, 17.144], [2.589, 10.186, 19.096], [5.259, 5.592, 12.277], [8.163, 9.334, 18.212], [5.96, 9.37, 16.614], [6.874, 0.184, 14.152]]}, "structure_after_r2SCAN": {"cell_angstrom": [10.5, 10.5, 28.0], "elements": "Si O O Si O O Si O O O O O O O O O O O Si Si O Si O O O O Si Si O O Si O O Si Si O Si O Si Si O O O O Si Si O O O O O O O Si Si O O O Si Si Si O O Si O O O Si O O O Si O O O O Hf O O O O Hf O O O O Hf O O O O O O Hf O Hf O O Hf O O O O Hf Hf Hf Hf Hf O Hf Hf Hf Hf O Hf Hf Hf O Hf O O O O Hf O Hf O O O O O O O O O O Hf O O Hf O Hf O O O Pa O O O O Pa Pa O O O Pa O O", "tags": "00100110100011011001000010011011101100100111100001101101110010010111010111121121111211222212122221221222112121112122112211122111221212221122211211111111111111", "positions_angstrom": [[9.808, 4.388, 5.981], [6.827, 3.411, 7.775], [9.884, 6.474, 12.027], [0.954, 9.727, 6.428], [6.502, 7.398, 5.432], [4.896, 6.631, 9.836], [2.994, 4.489, 9.115], [2.878, 5.903, 8.337], [8.714, 7.447, 9.763], [0.759, 0.532, 5.443], [5.803, 4.938, 5.984], [9.678, 7.114, 7.436], [1.255, 7.185, 15.211], [4.136, 1.188, 11.479], [9.866, 4.404, 7.596], [3.108, 8.378, 9.21], [9.265, 1.455, 11.777], [4.779, 7.23, 7.269], [6.358, 0.833, 6.416], [8.469, 0.219, 11.043], [8.28, 4.0, 5.587], [10.03, 7.358, 5.873], [0.396, 3.266, 5.488], [7.738, 0.859, 7.315], [6.211, 4.225, 10.35], [0.888, 8.255, 5.747], [6.811, 3.658, 6.178], [10.099, 6.925, 10.489], [2.348, 9.87, 11.225], [4.859, 0.7, 7.132], [0.104, 4.201, 8.992], [3.161, 7.283, 11.627], [6.196, 2.54, 12.22], [3.263, 0.778, 7.567], [5.817, 3.375, 9.046], [3.216, 4.799, 10.708], [3.914, 7.117, 8.612], [10.159, 9.804, 7.45], [5.696, 1.416, 11.101], [6.037, 6.415, 6.628], [4.265, 3.652, 8.594], [10.356, 3.789, 12.472], [5.826, 1.843, 9.564], [1.635, 3.7, 8.834], [4.167, 6.048, 11.179], [0.844, 1.93, 6.293], [7.196, 6.24, 7.786], [6.655, 10.052, 5.435], [10.175, 5.834, 5.306], [1.436, 1.848, 11.249], [0.13, 5.619, 9.728], [2.39, 1.992, 6.856], [0.793, 8.001, 10.46], [2.689, 0.881, 10.76], [7.415, 8.677, 5.83], [8.814, 9.397, 11.885], [9.921, 3.114, 9.969], [3.007, 0.944, 9.17], [9.21, 0.554, 7.962], [8.287, 7.394, 8.204], [10.431, 2.534, 11.399], [6.299, 2.237, 5.572], [8.869, 8.301, 5.185], [2.349, 8.363, 10.667], [10.222, 1.77, 7.493], [7.953, 4.774, 12.009], [6.839, 0.284, 11.222], [6.402, 4.255, 12.041], [7.6, 8.695, 7.472], [8.962, 0.264, 9.518], [2.43, 9.941, 7.096], [9.368, 5.097, 12.723], [10.09, 2.038, 18.345], [7.667, 5.663, 16.52], [4.992, 2.71, 17.951], [6.196, 8.359, 22.73], [7.946, 5.701, 18.605], [3.602, 4.332, 16.447], [2.698, 8.361, 22.732], [2.031, 2.126, 17.815], [8.807, 1.252, 14.537], [6.806, 5.876, 14.808], [1.271, 5.611, 17.145], [4.443, 5.956, 20.727], [4.081, 6.586, 17.881], [9.119, 5.521, 14.279], [4.441, 1.958, 22.304], [9.695, 5.92, 22.688], [0.945, 8.68, 20.918], [2.695, 3.107, 22.741], [9.605, 4.61, 19.062], [6.192, 0.665, 22.674], [7.468, 2.597, 16.315], [2.695, 9.796, 21.198], [0.937, 0.71, 20.719], [6.197, 9.796, 21.202], [4.441, 0.705, 20.718], [7.05, 7.709, 13.958], [9.696, 9.8, 21.204], [9.696, 8.363, 22.736], [0.433, 0.105, 16.572], [4.446, 8.678, 20.912], [7.945, 0.709, 20.722], [4.447, 7.212, 22.308], [0.912, 0.49, 18.568], [6.118, 1.179, 17.434], [0.942, 1.958, 22.308], [2.958, 6.363, 16.192], [6.19, 3.107, 22.731], [0.771, 3.871, 18.236], [9.394, 1.947, 16.437], [10.125, 6.254, 16.067], [7.948, 7.212, 22.309], [3.13, 8.447, 16.51], [6.193, 4.547, 21.207], [2.694, 4.547, 21.214], [4.395, 4.632, 18.456], [6.543, 4.082, 13.91], [0.946, 7.214, 22.313], [9.693, 0.668, 22.679], [5.297, 1.637, 15.496], [2.45, 1.221, 15.068], [4.213, 0.345, 17.285], [9.695, 4.55, 21.215], [7.948, 5.958, 20.726], [6.877, 2.021, 14.414], [9.83, 9.756, 19.032], [9.44, 7.038, 17.872], [7.946, 3.432, 20.921], [7.949, 8.681, 20.916], [3.63, 9.298, 14.012], [2.695, 5.919, 22.685], [0.271, 9.608, 13.763], [2.691, 0.665, 22.669], [0.944, 3.434, 20.926], [6.198, 5.916, 22.679], [3.48, 2.224, 16.44], [6.9, 7.478, 18.597], [4.44, 3.429, 20.916], [7.943, 1.961, 22.308], [9.692, 3.109, 22.741], [5.406, 8.727, 14.682], [9.102, 8.253, 15.702], [0.941, 5.961, 20.731], [4.913, 6.671, 15.109], [8.714, 9.468, 14.017], [2.586, 4.373, 19.128], [6.183, -0.436, 18.893], [6.298, 4.689, 19.073], [10.217, 3.8, 16.38], [1.878, 9.704, 15.089], [4.406, 8.896, 18.217], [8.048, 0.323, 17.082], [2.57, 9.723, 19.007], [5.24, 5.478, 12.27], [8.225, 8.884, 17.914], [5.974, 8.994, 16.542], [6.663, -0.154, 14.072]]}, "run_times": ["melt and quench of 2 cells with the learned potential PET-MAD, 64 runs (158 atoms): 2,570 to 5,644 s each on 4 vCPUs (AMD EPYC, Intel Xeon).", "r²SCAN relaxation, 128 runs (158 atoms): 248 to 4,506 s each on 16 vCPUs (AMD EPYC, Intel Xeon).", "HSE06 single point, 4 runs (158 atoms): 393 to 903 s each on 16 vCPUs (AMD EPYC, Intel Xeon)."]}